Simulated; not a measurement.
{"formula": "Ag2BiF5", "space_group": "Pnma", "property": "relaxed structure and formation energy", "method": {"name": "r²SCAN", "program": "dft", "known_error": "On oxides and halides in our tests, it missed measured formation enthalpies by 0.07 eV per atom and volumes by 1% on average. Its competing phases and elements may have used any of our builds. Put on one zero, their energies agreed within 0.13 meV per atom in nine of ten, but about one magnetic run in fifty ended in another state."}, "notes": ["The values with spin–orbit coupling rest on a further run, with no atom moved. All the others leave it out. In our tests on four compounds of Pb, formation energies lay 0.12 eV per atom below measured enthalpies on average without the coupling, and 0.03 below with it.", "The hull is built from a list of measured and predicted phases of these elements, in the same method. Most of those were relaxed by a learned potential and then loosely by DFT, which in a few left the potential's cell as it was.", "In our tests the cohesive energies of 22 transition metals missed by 0.4 eV per atom on average, and a compound carries its elements' errors in proportion.", "Without spin–orbit coupling, which lowers free atoms of Tl, Pb, Bi and Po, the cohesive energy is too high.", "A label such as F1 counts that element's sites, in the structure's order.", "The formation energy is relative to fcc Ag, rhombohedral Bi and F₂ molecules.", "Our list of phases has no other structure of this formula, so none was compared.", "r²SCAN puts Cu's and Ag's filled d levels too high, so such a compound's gap is typically 1 to 2 eV too narrow, and can close.", "With spin–orbit coupling a gap in r²SCAN is usually too narrow, so it needn't be nearer the real one than the gap without."], "caution": "Some of these results are doubtful; see the notes after them.", "structure": {"cell": {"a": 9.92, "b": 7.361, "c": 6.255}, "sites": [["Ag", "8d", 0.1665, 0.0066, 0.0442], ["Bi", "4c", 0.0071, 0.25, 0.5778], ["F", "4c", 0.0036, 0.25, 0.9484], ["F", "4c", 0.1804, 0.25, 0.3489], ["F", "4c", 0.2797, 0.25, 0.8148], ["F", "8d", 0.0885, 0.5421, 0.6572]], "relaxed_in": "r²SCAN", "before_relaxation": {"source": "a calculated one from the Alexandria database", "space_group": "Pnma", "cell": {"a": 10.353, "b": 7.38, "c": 6.432}, "sites": [["Ag", "8d", 0.1694, 0.0033, 0.0344], ["Bi", "4c", 0.006, 0.25, 0.575], ["F", "4c", 0.0138, 0.25, 0.9374], ["F", "4c", 0.1784, 0.25, 0.3562], ["F", "4c", 0.2911, 0.25, 0.8122], ["F", "8d", 0.0883, 0.5404, 0.6538]]}}, "values": {"formation_energy_eV_per_atom": -1.871, "energy_above_hull_meV_per_atom": 21, "cohesive_energy_eV_per_atom": 3.42, "band_gap_eV": 3.13, "gap_is_direct": true, "least_direct_gap_eV": 3.13, "density_g_per_cm3": 7.56, "volume_Å3_per_atom": 14.27, "magnetic_order": "none", "formation_energy_with_spin_orbit_eV_per_atom": -1.793, "band_gap_with_spin_orbit_eV": 2.78, "least_direct_gap_with_spin_orbit_eV": 2.78, "dimensions_of_bonding": 3, "is_polar": false, "nearest_neighbours_Å": {"Bi–F": 2.24, "Ag–F": 2.49}, "neighbours": {"Ag": "8 F at 2.49 to 2.71 Å [1 more F at 3.16 Å]", "Bi": "7 F (1 at 2.24, 3 at 2.32 and 3 at 2.35 Å)", "F1": "1 Bi at 2.32 Å and 4 Ag (2 at 2.49 and 2 at 2.53 Å)", "F2": "1 Bi at 2.24 Å and 4 Ag (2 at 2.62 and 2 at 2.71 Å)", "F3": "1 Bi at 2.35 Å and 4 Ag (2 at 2.56 and 2 at 2.59 Å)", "F4": "2 Bi at 2.32 and 2.35 Å and 2 Ag at 2.54 and 2.57 Å"}, "shortest_distances_of_other_pairs_Å": {"Ag–Ag": 3.35, "Ag–Bi": 3.48, "Bi–Bi": 3.81}, "lowest_mixture_of_other_formulas": [{"formula": "AgBi4F13", "space_group": "I-4", "share_of_atoms": 0.562, "formation_energy_eV_per_atom": -2.462, "structure_is_by_analogy": true}, {"formula": "AgF", "space_group": "P6_3/mmc", "share_of_atoms": 0.438, "formation_energy_eV_per_atom": -1.159, "structure_is_from": "our own calculations"}], "energy_above_that_mixture_meV_per_atom": 21}, "notes_on_the_results": {"notes": ["DFT reaches this structure both by itself and after a learned potential has taken the relaxation's first steps. No distortion of lower symmetry was looked for, except any that an order of spins or orbitals brings, so the crystal may be unstable against one.", "Through its 8 F, Ag shares faces with 4 Ag, edges with 1 Ag and 4 Bi, and corners with 6 Ag and 2 Bi. Through its 7 F, Bi shares edges with 8 Ag and 2 Bi, and corners with 4 Ag.", "The AgF in the mixture lies 20 meV per atom below a measured form, which is in space group Fm-3m (COD 9008598).", "No moments survive from a start with parallel spins.", "The band gap is direct, at Γ.", "Its band edges weren't searched for again with spin–orbit coupling, so its gap with that may be too wide."]}, "run_times": {"relaxation_and_ground_state": ["The learned potential PET-MAD, first guess at the structure, which DFT may not use (32 atoms): 12 s on 4 vCPUs (AMD EPYC).", "r²SCAN single point, 3 runs (32 atoms): from 19 s (18 k-points) to 39 s (24 k-points, spin-polarised) on 4 vCPUs (AMD EPYC), summing to 90 s.", "r²SCAN relaxation, 4 runs (32 atoms): from 11 s (18 k-points, 6 steps) to 22 s (24 k-points, 9 steps) on 16 vCPUs (AMD EPYC), summing to 66 s.", "r²SCAN single point with band energies (32 atoms, 24 k-points, bands at 57 k-points): 22 s on 16 vCPUs (AMD EPYC).", "r²SCAN single point with band energies (32 atoms, 24 k-points, bands at 4 k-points): 23 s on 4 vCPUs (AMD EPYC).", "r²SCAN+SOC single point with band energies (32 atoms, 18 k-points, bands at 12 k-points): 37 s on 16 vCPUs (AMD EPYC).", "Together these used 42 vCPU-minutes."]}}